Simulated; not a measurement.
{"formula": "SrMgCu10", "space_group": "Pmmm", "property": "electric field gradients and quadrupole couplings", "method": {"name": "r²SCAN", "program": "dft", "known_error": "In our tests on 74 crystals, 83 quadrupole couplings of various elements lay typically 10% from the measured ones, and within 25% four times in five, though small ones can be far off."}, "notes": ["The gradients are for atoms at rest. Vzz is the tensor's principal value of largest size. A coupling is the size of eQVzz/h, for the isotope's tabulated quadrupole moment Q (Stone, IAEA, INDC(NDS)-0833, 2021). A site's number counts its element's sites in the structure's order."], "caution": "Some of these results are doubtful; see the notes after them.", "values": {"sites": {"Sr": {"Vzz_1e21_V_per_m2": 5.44, "asymmetry": 0.1, "isotope": "87Sr", "quadrupole_coupling_size_MHz": 40.1, "highest_NQR_line_MHz": 6.68}, "Mg": {"Vzz_1e21_V_per_m2": 1.73, "asymmetry": 0.12, "isotope": "25Mg", "quadrupole_coupling_size_MHz": 8.32, "highest_NQR_line_MHz": 2.49}, "Cu1": {"Vzz_1e21_V_per_m2": 3.87, "asymmetry": 0.94, "Vzz_axis": "along b", "isotope": "63Cu", "quadrupole_coupling_size_MHz": 20.6, "highest_NQR_line_MHz": 11.7}, "Cu2": {"Vzz_1e21_V_per_m2": -6.18, "asymmetry": 0.94, "Vzz_axis": "along c", "isotope": "63Cu", "quadrupole_coupling_size_MHz": 32.9, "highest_NQR_line_MHz": 18.7}, "Cu3": {"Vzz_1e21_V_per_m2": -4.19, "asymmetry": 0.44, "Vzz_axis": "along a", "isotope": "63Cu", "quadrupole_coupling_size_MHz": 22.3, "highest_NQR_line_MHz": 11.5}, "Cu4": {"Vzz_1e21_V_per_m2": -4.65, "asymmetry": 0.02, "Vzz_axis": "along a", "isotope": "63Cu", "quadrupole_coupling_size_MHz": 24.7, "highest_NQR_line_MHz": 12.4}, "Cu5": {"Vzz_1e21_V_per_m2": 4.96, "asymmetry": 0.95, "Vzz_axis": "at 60° to its shortest bond (to Cu)", "isotope": "63Cu", "quadrupole_coupling_size_MHz": 26.4, "highest_NQR_line_MHz": 15.0}}}, "structure": {"cell": {"a": 4.04, "b": 4.993, "c": 8.671}, "sites": [["Sr", "1a", 0, 0, 0], ["Mg", "1g", 0, 0.5, 0.5], ["Cu", "1d", 0.5, 0, 0.5], ["Cu", "1f", 0.5, 0.5, 0], ["Cu", "2q", 0, 0, 0.347], ["Cu", "2r", 0, 0.5, 0.1893], ["Cu", "4v", 0.5, 0.2545, 0.2605]], "relaxed_in": "r²SCAN", "starting_structure": "a calculated one from the Alexandria database"}, "ground_state": {"method": "r²SCAN", "program": "dft", "energy_above_hull_meV_per_atom": 29, "magnetic_order": "none"}, "notes_on_the_results": {"notes": ["By Löwdin's projections, Cu2's d orbitals hold 9.79 electrons, and dxy + dx²−y² − (dxz + dyz)/2 − dz² is +0.02, with z along the axis of Vzz; Cu4's d orbitals hold 9.80 electrons, and dxy + dx²−y² − (dxz + dyz)/2 − dz² is +0.02, with z along the axis of Vzz; Cu5's d orbitals hold 9.80 electrons, and dxy + dx²−y² − (dxz + dyz)/2 − dz² is −0.03, with z along the axis of Vzz. These counts move charge from anions to cations, so they compare only between sites with like neighbours, and to about 0.03 electron. A positive imbalance makes Vzz more positive, but uneven p orbitals, which aren't counted, often outweigh it.", "At Sr and Mg, a coarser mesh of k-points may change the gradient by up to a quarter, or by 0.04 × 10²¹ V/m² where it is small.", "Where the asymmetry is near 1, Vzz's sign and axis say little."]}, "run_times": {"this_property": ["r²SCAN single point with electric field gradients (12 atoms, 990 k-points): 20 s on 16 vCPUs (AMD EPYC).", "r²SCAN single point with electric field gradients (12 atoms, 504 k-points): 47 s on 4 vCPUs (AMD EPYC).", "r²SCAN single point (12 atoms, 504 k-points): 54 s on 4 vCPUs (AMD EPYC).", "Together these used 12 vCPU-minutes."]}}